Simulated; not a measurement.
{"formula": "Ca5SnS6", "space_group": "C2/m", "property": "lattice thermal conductivity", "of": {"temperature_K": 600}, "method": {"name": "the phonons' Boltzmann equation with three-phonon, four-phonon and isotope scattering, and wave-like tunnelling between branches, on forces from r²SCAN", "program": "The DFT code, phono3py 4.13 and FourPhonon 1.3, with our own scripts for the force constants", "known_error": "In our test of r²SCAN near 300 K on 7 crystals with such strongly damped phonons, it was typically a factor of 1.4 from the measured value, and mostly too low."}, "notes": ["The crystal is taken as perfectly ordered, and any mixing of its elements on one kind of site, as in a solid solution, would usually lower the conductivity, and greatly if their masses differ widely.", "The conductivity is a mean over directions, for the perfect lattice as it is at 0 K, whether or not that survives to this temperature.", "The force constants were fitted to the forces in 118 randomly displaced supercells, with Born charges found by perturbation theory with r²SCAN.", "The strongest bonds set the cubic forces' share, which says little of a loosely held atom.", "The carriers' medians are weighted by the heat that each mode carries, and that of the free path needn't be the product of the other two. These medians follow whichever modes still carry the heat, so more scattering can raise them.", "Branches are counted from the lowest at each wavevector.", "The phonons' mesh has 810 wavevectors, and a listed mode's share of the heat is that of all its equivalent wavevectors together. The modes nearest Γ also stand for the longer waves that the mesh misses, so their shares, and those of the lowest frequencies, depend on the mesh. The four-phonon rates are sampled at random, so the lifetime and share of a mode that is scattered mostly that way can be far off.", "Tunnelling between branches is in the conductivity, and is left out of the shares of the heat and of the medians.", "This cell is nearly made up of copies of a smaller one, whose branches it folds together, so tunnelling's share isn't settled. In our test, on structures that a learned potential relaxed and with its forces, practically pure MgO, Si and AlN in cells of 16 to 64 atoms got 11 to 25% less conductivity than in their own cells, and up to 22% of it counted as tunnelling, against under 1%.", "An element's sites are numbered in the order in which the structure lists them.", "Wavevectors q are in the reciprocal axes of the conventional cell. After ≡ comes the shortest equivalent one.", "The values leave out spin–orbit coupling.", "The remaining notes are on the crystal's structure and ground state.", "The gap in r²SCAN is typically 20 to 30% too narrow, by our tests."], "caution": "Some of these results are doubtful; see the notes after them.", "values": {"conductivity_W_per_m_K": 2.4, "conductivity_by_axis_W_per_m_K": {"a": 2.4, "b": 2.4, "c": 2.4}, "principal_conductivities_W_per_m_K": [2.2, 2.4, 2.5], "isotopically_pure_conductivity_W_per_m_K": 2.4, "conductivity_in_100_nm_grains_W_per_m_K": 1.9, "conductivity_by_axis_within_one_100_nm_grain_W_per_m_K": {"a": 2.0, "b": 1.9, "c": 2.0}, "frequency_below_which_heat_is_carried_in_100_nm_grains_cm-1": {"50%": 118, "90%": 253}, "percent_of_heat_by_the_lowest_three_branches_in_100_nm_grains": 41, "lattice_thermal_diffusivity_mm2_per_s": 1.4, "isochoric_heat_capacity_MJ_per_m3_K": 1.73, "heat_carriers": {"median_free_path_nm": 6.9, "median_speed_km_per_s": 2.9, "median_lifetime_ps": 2.5, "percent_of_heat_capacity_that_carries_half_the_heat": 1.1}, "frequency_below_which_heat_is_carried_cm-1": {"50%": 62, "90%": 229}, "percent_of_heat_by_frequency_cm-1": {"0 to 50": 44, "50 to 100": 12, "100 to 150": 19, "150 to 200": 11, "200 to 250": 6, "250 to 300": 7, "over 300": 1}, "percent_of_heat_by_branch": {"1": 32, "2": 12, "3": 10, "4": 2, "5": 2, "6": 4, "7 to 36": 38}, "modes_that_carry_the_most_heat": [{"branch": 1, "at": "q = (0, 1/5, 0)", "equivalent_wavevectors": 2, "frequency_cm-1": 17, "speed_km_per_s": 3.1, "lifetime_ps": 150, "percent_of_heat": 5.6}, {"branch": 1, "at": "q = (1/9, 0, −1/9)", "equivalent_wavevectors": 2, "frequency_cm-1": 20, "speed_km_per_s": 3.1, "lifetime_ps": 88, "percent_of_heat": 3.1}, {"branch": 2, "at": "q = (1/9, 0, −1/9)", "equivalent_wavevectors": 2, "frequency_cm-1": 20, "speed_km_per_s": 3.1, "lifetime_ps": 88, "percent_of_heat": 3.1}, {"branch": 1, "at": "q = (0, 1/5, 1/9)", "equivalent_wavevectors": 4, "frequency_cm-1": 25, "speed_km_per_s": 3.1, "lifetime_ps": 45, "percent_of_heat": 2.8}, {"branch": 1, "at": "q = (1/9, 1/5, 0)", "equivalent_wavevectors": 4, "frequency_cm-1": 25, "speed_km_per_s": 3.1, "lifetime_ps": 41, "percent_of_heat": 2.6}, {"branch": 3, "at": "q = (0, 0, 1/9)", "equivalent_wavevectors": 2, "frequency_cm-1": 32, "speed_km_per_s": 5.7, "lifetime_ps": 15, "percent_of_heat": 1.7}, {"branch": 1, "at": "q = (1/9, 1/5, 1/9)", "equivalent_wavevectors": 4, "frequency_cm-1": 33, "speed_km_per_s": 2.9, "lifetime_ps": 38, "percent_of_heat": 1.7}, {"branch": 3, "at": "q = (1/9, 0, 0)", "equivalent_wavevectors": 2, "frequency_cm-1": 32, "speed_km_per_s": 5.7, "lifetime_ps": 13, "percent_of_heat": 1.5}], "heat_capacity_weighted_anharmonic_linewidth_percent_of_frequency": 4.3, "that_linewidth_without_four_phonon_scattering_percent": 2.6, "cubic_forces_at_classical_thermal_displacements_percent_of_harmonic": 26, "four_phonon_percent_of_heat_carrying_phonons_scattering": 23, "tunnelling_percent_of_conductivity": null}, "structure": {"cell": {"a": 7.02, "b": 12.158, "c": 7.015, "beta": 109.49}, "sites": [["Ca", "2a", 0, 0, 0], ["Ca", "4g", 0, 0.3351, 0], ["Ca", "4h", 0, 0.1672, 0.5], ["Sn", "2d", 0, 0.5, 0.5], ["S", "4i", 0.2454, 0, 0.7534], ["S", "8j", 0.2462, 0.1694, 0.247]], "relaxed_in": "r²SCAN", "starting_structure": "a calculated one from the Alexandria database"}, "ground_state": {"method": "r²SCAN", "program": "dft", "energy_above_hull_meV_per_atom": 33, "magnetic_order": "none"}, "notes_on_the_results": {"notes": ["The direction of the lowest principal value lies 34° from the normal to b and c.", "The conductivity would be 27% higher without four-phonon scattering, and unchanged in the relaxation-time approximation.", "Our own correction for the longest sound waves, which phono3py's mesh samples poorly, gives 9% of the conductivity.", "The grains' walls are taken to scatter every phonon. The conductivity in grains includes 0.61 W/(m K) of tunnelling, which was calculated again with the walls' scattering added to the modes' widths. The values by axis within one grain include tunnelling.", "Tunnelling isn't calculated again for the mean values without four-phonon scattering and with one isotope of each element, but is held at 0.61 W/(m K).", "By the fitted force constants, the lowest optical mode at Γ is 80 cm⁻¹, with 67% of its kinetic energy on Sn, 18% on Ca and 15% on S (12% on S2); and the lowest mode of the waves that double the cell, at the zone-boundary point q = (1, 0, 0) ≡ (0, 1, 0), is 63 cm⁻¹, with 84% of its kinetic energy on Sn and 11% on Ca. A mode can be low because its atoms are heavy, so these shares needn't show which atom is held most loosely.", "At 600 K its phonons are strongly damped. Heat then also shifts their frequencies, which is left out, and can change the value by a third or more.", "A separate calculation of its harmonic spectrum, by frozen waves, found no imaginary mode at its own wavevectors."]}, "run_times": {"this_property": ["Drawing of randomly displaced supercells: 1 s on 4 vCPUs (AMD EPYC).", "r²SCAN single point, 110 runs: from 5 s (36 atoms, 9 k-points) to 32 s (60 atoms, 16 k-points) on 16 vCPUs, summing to 23 min.", "r²SCAN single point, 12 runs (36 atoms, 2×2×2 k-mesh): 19 to 28 s each on 4 vCPUs (AMD EPYC), summing to 4.7 min.", "r²SCAN DFPT permittivity and Born charges with their ground state (12 atoms, 4×4×4 k-mesh, further k-points of its own for the field's response): 20 s on 16 vCPUs (AMD EPYC).", "phono3py and FourPhonon, phonon Boltzmann transport with three-phonon scattering and randomly sampled four-phonon processes, after a fit of force constants to given forces (12 atoms, 810 three-phonon q-points): 6.0 min on 16 vCPUs (AMD EPYC).", "Together these used 8.2 vCPU-hours."]}}